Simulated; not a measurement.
{"formula": "CoAs3", "space_group": "Im-3", "property": "lattice thermal conductivity", "of": {"temperature_K": 300}, "method": {"name": "the phonons' Boltzmann equation with three-phonon, four-phonon and isotope scattering, and wave-like tunnelling between branches, on forces from r²SCAN", "program": "The DFT code, phono3py 4.13 and FourPhonon 1.3, with our own scripts for the force constants", "known_error": "In our test of r²SCAN near 300 K on 44 crystals that are bonded in three dimensions, it lay typically 13% above single crystals' measured values and 50% above polycrystals', and one in ten was off by a factor of 2."}, "notes": ["The conductivity is a mean over directions, for the perfect lattice as it is at 0 K, whether or not that survives to this temperature.", "The force constants were fitted to the forces in 54 randomly displaced supercells, without the long-range forces of Born charges, for which the crystal's gap in r²SCAN is too narrow.", "The strongest bonds set the cubic forces' share, which says little of a loosely held atom.", "The carriers' medians are weighted by the heat that each mode carries, and that of the free path needn't be the product of the other two. These medians follow whichever modes still carry the heat, so more scattering can raise them.", "Branches are counted from the lowest at each wavevector.", "The phonons' mesh has 343 wavevectors, and a listed mode's share of the heat is that of all its equivalent wavevectors together. The modes nearest Γ also stand for the longer waves that the mesh misses, so their shares, and those of the lowest frequencies, depend on the mesh.", "Tunnelling between branches is in the conductivity, and is left out of the shares of the heat and of the medians.", "The grains' walls are taken to scatter every phonon.", "Wavevectors q are in the reciprocal axes of the conventional cell."], "caution": "The crystal's structure or ground state is in some doubt; see the notes after the results.", "values": {"conductivity_W_per_m_K": 24, "isotopically_pure_conductivity_W_per_m_K": 24, "conductivity_in_100_nm_grains_W_per_m_K": 10, "frequency_below_which_heat_is_carried_in_100_nm_grains_cm-1": {"50%": 95, "90%": 223}, "percent_of_heat_by_the_lowest_three_branches_in_100_nm_grains": 55, "lattice_thermal_diffusivity_mm2_per_s": 11, "isochoric_heat_capacity_MJ_per_m3_K": 2.19, "heat_carriers": {"median_free_path_nm": 170, "median_speed_km_per_s": 3.2, "median_lifetime_ps": 45, "percent_of_heat_capacity_that_carries_half_the_heat": 1.2}, "frequency_below_which_heat_is_carried_cm-1": {"50%": 72, "90%": 182}, "percent_of_heat_by_frequency_cm-1": {"0 to 50": 29, "50 to 75": 26, "75 to 100": 19, "100 to 125": 8, "125 to 150": 3, "150 to 175": 5, "175 to 200": 4, "200 to 225": 2, "over 225": 5}, "percent_of_heat_by_branch": {"1": 28, "2": 24, "3": 25, "4": 2, "5": 1, "6": 2, "7 to 48": 18}, "modes_that_carry_the_most_heat": [{"branch": 3, "at": "q = (1/7, 1/7, 0)", "equivalent_wavevectors": 12, "frequency_cm-1": 49, "speed_km_per_s": 5.8, "lifetime_ps": 82, "percent_of_heat": 11.0}, {"branch": 1, "at": "q = (1/7, 1/7, 0)", "equivalent_wavevectors": 12, "frequency_cm-1": 29, "speed_km_per_s": 3.5, "lifetime_ps": 160, "percent_of_heat": 7.7}, {"branch": 3, "at": "q = (2/7, 1/7, 1/7)", "equivalent_wavevectors": 24, "frequency_cm-1": 82, "speed_km_per_s": 5.2, "lifetime_ps": 34, "percent_of_heat": 5.4}, {"branch": 2, "at": "q = (1/7, 1/7, 0)", "equivalent_wavevectors": 12, "frequency_cm-1": 32, "speed_km_per_s": 3.8, "lifetime_ps": 90, "percent_of_heat": 5.3}, {"branch": 1, "at": "q = (2/7, 1/7, 1/7)", "equivalent_wavevectors": 24, "frequency_cm-1": 51, "speed_km_per_s": 3.4, "lifetime_ps": 65, "percent_of_heat": 4.5}, {"branch": 2, "at": "q = (2/7, 1/7, 1/7)", "equivalent_wavevectors": 24, "frequency_cm-1": 53, "speed_km_per_s": 3.5, "lifetime_ps": 58, "percent_of_heat": 4.2}, {"branch": 2, "at": "q = (2/7, 0, 0)", "equivalent_wavevectors": 6, "frequency_cm-1": 41, "speed_km_per_s": 3.3, "lifetime_ps": 130, "percent_of_heat": 2.4}, {"branch": 3, "at": "q = (2/7, 0, 0)", "equivalent_wavevectors": 6, "frequency_cm-1": 70, "speed_km_per_s": 5.6, "lifetime_ps": 45, "percent_of_heat": 2.3}], "heat_capacity_weighted_anharmonic_linewidth_percent_of_frequency": 0.23, "cubic_forces_at_classical_thermal_displacements_percent_of_harmonic": 12, "four_phonon_percent_of_heat_carrying_phonons_scattering": 4, "tunnelling_percent_of_conductivity": 1}, "measured": ["The measured thermal conductivity of the lattice is 12.5 W/(m K), at room temperature, on a hot-pressed polycrystal (Watcharapasorn et al., Materials Research Society Symposium Proceedings, 2000).", "Defects scatter too, so a real sample's value tends to lie below a perfect crystal's.", "Measured: thermal conductivity 14.5 W/(m K) (skutterudite, polycrystal, 298 K).", "Measured: thermal conductivity 14 W/(m K) (skutterudite, lattice part, approximate)."], "structure": {"cell": {"a": 8.2}, "sites": [["Co", "8c", 0.25, 0.25, 0.25], ["As", "24g", 0, 0.1507, 0.3417]], "relaxed_in": "r²SCAN", "starting_structure": "a measured one from the Crystallography Open Database"}, "ground_state": {"method": "r²SCAN", "program": "dft", "energy_above_hull_meV_per_atom": 0, "magnetic_order": "none"}, "notes_on_the_results": {"notes": ["The conductivity would be 5% higher without four-phonon scattering, and 1% lower in the relaxation-time approximation.", "Our own correction for the longest sound waves, which phono3py's mesh samples poorly, gives 14% of the conductivity.", "By the fitted force constants, the lowest optical mode at Γ is 123 cm⁻¹, with 98% of its kinetic energy on As; and the lowest mode of the waves that double the cell, at N, is 87 cm⁻¹, moving the atoms mostly across the wavevector, with 91% of its kinetic energy on As.", "A separate calculation of its harmonic spectrum, by frozen waves, found no imaginary mode at its own wavevectors.", "The remaining notes are on the crystal's structure and ground state.", "In r²SCAN, a gap as narrow as this crystal's is often half the real one, or less."]}, "run_times": {"this_property": ["Drawing of randomly displaced supercells: 1 s on 4 vCPUs (AMD EPYC).", "r²SCAN single point, 58 runs: from 37 s (48 atoms, 18 k-points) to 2.7 min (80 atoms, 24 k-points) on 16 vCPUs (AMD EPYC), summing to 85 min.", "phono3py and FourPhonon, phonon Boltzmann transport with three-phonon scattering and randomly sampled four-phonon processes, after a fit of force constants to given forces (16 atoms, 343 three-phonon q-points): 88 s on 16 vCPUs (AMD EPYC).", "Together these used 23 vCPU-hours."]}}